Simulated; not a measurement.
{"material": "amorphous Hf₅₈Al₃₀Zr₁₂ oxide", "family": "amorphous high-κ oxides", "design": {"base": "Hf", "second": "Al", "second_percent": 30, "third": "Zr", "third_percent": 12, "fourth": null, "fourth_percent": 0, "nitrogen": 0}, "nominal_atomic_percent": {"Al": 10.53, "Hf": 20.35, "O": 64.91, "Zr": 4.21}, "method": "One cell of this glass, which learned potentials quenched from the melt and DFT then relaxed. One cell's values scatter about the glass's. Springs kept the hot anions from pairing. So fast a quench leaves more disorder than a real glass has, and the composition may really crystallise or unmix. VASP then calculated the cells in r²SCAN+rVV10 at one k-point, without spin. A cell counts as relaxed if no force is over 0.15 eV/Å. A learned potential proposes how the ions follow a strain or a field, and directions in which it slides are pinned. That can leave one cell's modulus a fifth too high. The moduli are Voigt's averages, an upper bound. Neighbours are counted within 1.32 times the cation's usual distance to its three nearest anions, and their means are over the cations. The mean bond length averages each kind of bond's median. The formation energy is from the elements' crystals and molecules, whose runs had their own cutoff and k-meshes, with no correction. The electrons' responses are plain r²SCAN's. The spectrum is of independent electrons on a finer mesh, with the empty bands raised by HSE06's shift. Tauc's line is fitted where α is 30,000 to 200,000 per cm, and no gap is given where it ends well below the cells' lowest transitions. The index is at 633 nm, from ε∞ in a finite field, with that spectrum's dispersion.", "check_against_measurements": {"summary": "Against measurements on dense films and bulk glasses of oxides and oxynitrides, this method's mean error, and its root-mean-square error in a change, were: density 1% low and 5% (45 cases); Young's modulus 18% low and 21% (29 cases); index 1% high and 3% (34 cases); dielectric constant κ 3% low and 37% (76 cases); Tauc gap 13% low and 23% (31 cases, and 1 with no value). Over amorphous materials of all sorts, they were 1% high and 2% for 50 bond lengths, and 1% high and 13% for 53 coordination numbers. No formation energy or thermal conductivity was compared.", "properties": {"density": {"bar": "met", "least_change_taken_as_resolved": "12%"}, "Young's modulus": {"bar": "missed, with an error in a change of 21% (23% among films), against a bar of 11% and 64% for predicting no change", "least_change_taken_as_resolved": "26%"}, "refractive index": {"bar": "missed, with an error in a change of 4.1% among films, against a bar of 3.5% and 19% for predicting no change", "least_change_taken_as_resolved": "7%"}, "dielectric constant κ": {"bar": "missed, with an error in a change of 37% (45% among films), against a bar of 15% and 90% for predicting no change", "least_change_taken_as_resolved": "57%"}, "Tauc gap": {"bar": "missed, with an error in a change of 23%, against a bar of 9% and 39% for predicting no change", "least_change_taken_as_resolved": "26%"}, "mean bond length": {"bar": "missed, with an error in a change of 2.7% among films, against a bar of 2% and 22% for predicting no change", "least_change_taken_as_resolved": "4%"}, "mean coordination number": {"bar": "missed, with an error in a change of 13% (15% among films), against a bar of 10% and 69% for predicting no change", "least_change_taken_as_resolved": "17%"}}}, "atoms_in_the_cell": {"Al": 12, "Hf": 20, "O": 66, "Zr": 4}, "density_g_per_cm3": 7.394, "youngs_modulus_gpa": 140.146, "mean_coordination": 5.75, "mean_bond_length_angstrom": 2.026, "formation_energy_ev_per_atom": -3.571, "static_dielectric_constant": 16.543, "refractive_index": 2.001, "tauc_gap_ev": 5.473, "bulk_modulus_gpa": 89.06, "shear_modulus_gpa": 56.614, "electronic_dielectric_constant": 3.899, "hse06_gap_between_levels_at_gamma_ev": 5.339, "failures": [], "structure_from_the_learned_potential": {"cubic_cell_side_angstrom": 10.621, "positions_angstrom": {"Al": [[2.186, 1.477, 0.96], [10.01, 2.902, 5.396], [8.49, 1.458, 3.168], [10.525, 5.472, 7.356], [8.323, 1.36, 7.637], [1.524, 6.599, 3.554], [6.437, 3.387, 6.84], [3.755, 4.975, 8.242], [6.809, 4.186, 3.911], [1.169, 3.775, 9.66], [3.175, 3.831, 2.99], [2.481, 10.367, 6.647]], "Hf": [[10.32, 8.131, 6.052], [5.538, 4.501, 0.903], [4.043, 6.945, 5.966], [3.865, 10.084, 10.131], [0.293, 3.887, 2.197], [6.047, 6.918, 9.499], [8.967, 8.554, 9.122], [2.246, 3.331, 6.334], [9.84, 1.356, 0.077], [3.426, 9.665, 3.058], [0.621, 9.083, 1.345], [5.058, 2.376, 9.18], [4.499, 1.519, 5.09], [1.89, 8.097, 8.402], [6.056, 9.613, 7.702], [2.744, 6.528, 0.598], [0.659, 0.394, 4.155], [9.193, 5.247, 10.538], [7.718, 9.503, 1.406], [5.044, 6.906, 2.879]], "O": [[8.263, 0.951, 1.369], [6.017, 3.109, 5.153], [10.619, 7.053, 4.341], [2.795, 6.37, 9.143], [0.277, 4.205, 6.211], [10.367, 4.625, 8.92], [1.264, 7.129, 1.887], [9.369, 0.241, 4.151], [4.376, 4.328, 9.876], [3.706, 5.363, 2.161], [9.83, 7.039, 10.043], [8.635, 2.219, 6.15], [0.425, 0.615, 1.76], [3.116, 5.254, 6.48], [7.367, 8.294, 10.518], [4.764, 3.527, 7.518], [7.024, 7.975, 2.779], [1.127, 2.119, 10.313], [1.395, 9.326, 3.236], [9.432, 8.545, 2.19], [2.457, 10.124, 8.543], [9.843, 2.775, 3.57], [4.727, 3.166, 2.223], [9.502, 1.582, 8.846], [7.27, 2.732, 2.958], [3.08, 7.092, 4.188], [4.991, 8.744, 3.931], [1.524, 4.828, 3.485], [3.741, 8.097, 1.779], [4.498, 0.821, 3.173], [1.94, 8.396, 10.433], [1.041, 6.824, 6.969], [3.373, 3.172, 4.631], [0.788, 9.872, 5.882], [5.558, 6.124, 4.83], [9.617, 3.331, 0.662], [5.741, 10.297, 0.831], [6.794, 2.14, 8.033], [5.119, 6.224, 7.8], [9.232, 6.609, 7.004], [6.282, 2.709, 0.14], [7.234, 5.342, 10.302], [1.386, 4.806, 0.491], [7.322, 7.762, 8.114], [3.763, 1.543, 10.609], [5.88, 0.147, 5.906], [10.608, 8.831, 8.044], [2.674, 10.39, 1.232], [2.961, 10.614, 4.86], [7.038, 0.124, 3.183], [2.284, 3.751, 8.336], [4.914, 8.592, 9.191], [9.615, 9.831, 10.6], [0.912, 1.966, 5.419], [5.036, 6.533, 0.563], [9.556, 5.523, 1.968], [8.07, 5.338, 4.584], [3.124, 8.592, 6.778], [5.855, 8.22, 6.228], [2.02, 2.672, 2.244], [6.456, 5.337, 2.545], [4.997, 0.401, 8.685], [7.366, 4.766, 7.224], [8.357, 8.132, 5.137], [3.191, 1.486, 6.725], [7.963, 10.208, 7.845]], "Zr": [[6.755, 9.362, 4.598], [7.232, 6.451, 6.341], [5.917, 1.49, 1.802], [8.77, 6.836, 3.295]]}}, "structure_relaxed_by_dft": {"cubic_cell_side_angstrom": 10.608, "positions_angstrom": {"Al": [[2.189, 1.467, 0.974], [9.998, 2.897, 5.399], [8.469, 1.437, 3.171], [10.523, 5.484, 7.343], [8.299, 1.364, 7.636], [1.516, 6.593, 3.551], [6.423, 3.392, 6.836], [3.753, 4.984, 8.216], [6.811, 4.173, 3.904], [1.17, 3.76, 9.65], [3.179, 3.83, 2.993], [2.461, 10.371, 6.639]], "Hf": [[10.3, 8.139, 6.022], [5.548, 4.492, 0.901], [4.041, 6.954, 5.945], [3.885, 10.046, 10.159], [0.304, 3.874, 2.202], [6.043, 6.897, 9.484], [8.948, 8.549, 9.1], [2.249, 3.34, 6.323], [9.838, 1.341, 0.077], [3.403, 9.634, 3.064], [0.615, 9.041, 1.341], [5.023, 2.376, 9.16], [4.49, 1.512, 5.079], [1.884, 8.11, 8.387], [6.025, 9.595, 7.698], [2.755, 6.513, 0.582], [0.651, 0.421, 4.11], [9.195, 5.234, 10.526], [7.712, 9.484, 1.399], [5.053, 6.905, 2.857]], "O": [[8.256, 0.946, 1.364], [6.015, 3.113, 5.148], [10.596, 7.031, 4.328], [2.802, 6.368, 9.118], [0.274, 4.206, 6.205], [10.374, 4.636, 8.91], [1.269, 7.11, 1.88], [9.344, 0.21, 4.152], [4.384, 4.346, 9.855], [3.707, 5.36, 2.161], [9.81, 7.041, 10.052], [8.617, 2.208, 6.142], [0.419, 0.621, 1.78], [3.102, 5.264, 6.46], [7.342, 8.287, 10.492], [4.745, 3.534, 7.492], [7.012, 7.968, 2.769], [1.14, 2.105, 10.308], [1.372, 9.308, 3.235], [9.409, 8.512, 2.182], [2.454, 10.114, 8.541], [9.838, 2.739, 3.57], [4.734, 3.171, 2.237], [9.487, 1.604, 8.836], [7.259, 2.721, 2.949], [3.063, 7.131, 4.17], [4.985, 8.734, 3.924], [1.532, 4.822, 3.488], [3.739, 8.094, 1.751], [4.481, 0.807, 3.165], [1.929, 8.375, 10.417], [1.047, 6.838, 6.949], [3.385, 3.177, 4.631], [0.782, 9.867, 5.864], [5.549, 6.124, 4.802], [9.631, 3.322, 0.657], [5.718, 10.262, 0.834], [6.764, 2.137, 8.027], [5.113, 6.228, 7.764], [9.223, 6.616, 7.005], [6.267, 2.697, 0.127], [7.236, 5.34, 10.304], [1.399, 4.785, 0.495], [7.301, 7.756, 8.099], [3.776, 1.539, 0.036], [5.871, 0.15, 5.908], [10.585, 8.83, 8.026], [2.647, 10.362, 1.238], [2.938, 0.008, 4.845], [7.017, 0.121, 3.165], [2.296, 3.74, 8.333], [4.889, 8.558, 9.18], [9.607, 9.814, 10.59], [0.918, 1.966, 5.411], [5.042, 6.525, 0.574], [9.558, 5.506, 1.966], [8.07, 5.312, 4.593], [3.144, 8.611, 6.762], [5.855, 8.207, 6.208], [2.025, 2.656, 2.264], [6.48, 5.332, 2.539], [4.988, 0.391, 8.705], [7.35, 4.766, 7.251], [8.347, 8.118, 5.126], [3.199, 1.482, 6.721], [7.934, 10.203, 7.868]], "Zr": [[6.747, 9.353, 4.595], [7.223, 6.438, 6.337], [5.893, 1.487, 1.79], [8.749, 6.814, 3.286]]}}, "run_times": ["melt and quench on the learned potential PET-MAD-S 1.6 (with VASP's single points, to correct its pressure), 6 runs (97 to 102 atoms): 5,298 to 9,343 s each on 4 vCPUs (AMD EPYC).", "r²SCAN+rVV10 relaxation in VASP, 6 runs (97 to 102 atoms): 247 to 1,088 s each on 16 vCPUs (AMD EPYC, Intel Xeon).", "r²SCAN response to a field in VASP, 4 runs (97 to 102 atoms): 731 to 1,712 s each on 16 vCPUs (AMD EPYC, Intel Xeon).", "r²SCAN+rVV10 force constants in VASP, 4 runs (97 to 102 atoms): 454 to 725 s each on 16 vCPUs (AMD EPYC, Intel Xeon).", "r²SCAN+rVV10 elastic constants in VASP, 4 runs (97 to 102 atoms): 916 to 2,188 s each on 16 vCPUs (AMD EPYC, Intel Xeon).", "HSE06 levels in VASP, 4 runs (97 to 102 atoms): 140 to 167 s each on 16 vCPUs (AMD EPYC, Intel Xeon).", "r²SCAN optical spectrum in VASP, 4 runs (97 to 102 atoms): 523 to 1,137 s each on 16 vCPUs (AMD EPYC).", "r²SCAN+rVV10 elastic constants in VASP, with no result, 2 runs: 894 to 960 s each on 16 vCPUs (AMD EPYC, Intel Xeon)."]}